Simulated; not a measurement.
{"formula": "YbMn2Sb2", "space_group": "P-3m1", "property": "electric field gradients and quadrupole couplings", "method": {"name": "r²SCAN+rVV10", "program": "dft", "known_error": "In our tests on 74 crystals, none a known magnet or with a U, 83 quadrupole couplings lay typically 10% from the measured ones, but small ones can be far off, and in four salts with nearly degenerate d orbitals Fe's Mössbauer splittings were mostly 1.6 to 3 times too large."}, "notes": ["The gradients are for atoms at rest. Vzz is the tensor's principal value of largest size. A coupling is the size of eQVzz/h, for the isotope's tabulated quadrupole moment Q (Stone, IAEA, INDC(NDS)-0833, 2021).", "Spin–orbit coupling is left out, which can move the gradients at and beside Yb and Sb. In our tests it moved some heavy elements' by next to nothing, and Bi's in Bi₂Se₃ by over half.", "The gradients are those of the magnetic state, whose order, uneven filling of the orbitals or slight distortion can give a site a gradient or an asymmetry that the structure's symmetry forbids. Where it makes a site's atoms differ, the largest is given. An NQR line leaves out the hyperfine field of that order, which would split it.", "The remaining notes are on the crystal's structure and ground state.", "r²SCAN binds trivalent Yb too weakly, by about 0.6 eV for each Yb atom beyond its usual error, and divalent YbCl₂ by 0.4, in our tests against measurement.", "r²SCAN+rVV10 can give a metal moments that are too large, or that the real one lacks, and can choose the wrong order.", "r²SCAN's large moments on Mn made several metals' volumes over 5% too large in our tests."], "caution": "Some of these results are doubtful; see the notes after them.", "structure": {"cell": {"a": 4.474, "c": 7.237}, "sites": [["Yb", "1a", 0, 0, 0], ["Mn", "2d", "1/3", "2/3", 0.3778], ["Sb", "2d", "1/3", "2/3", 0.7521]], "relaxed_in": "r²SCAN+rVV10", "starting_structure": "a measured one from the Crystallography Open Database"}, "values": {"sites": {"Yb": {"Vzz_1e21_V_per_m2": null}, "Mn": {"Vzz_1e21_V_per_m2": -1.23, "asymmetry": 0.0, "isotope": "55Mn", "quadrupole_coupling_size_MHz": 9.78, "highest_NQR_line_MHz": 2.93}, "Sb": {"Vzz_1e21_V_per_m2": -0.36, "asymmetry": 0.0, "Vzz_axis": "along c (towards a neighbouring Mn)", "isotope": "121Sb", "quadrupole_coupling_size_MHz": 4.69, "highest_NQR_line_MHz": 1.41}}}, "ground_state": {"method": "r²SCAN+rVV10", "program": "dft", "energy_above_hull_meV_per_atom": 0, "magnetic_order": "antiferromagnetic"}, "notes_on_the_results": {"notes": ["In 10²¹ V/m², Vzz comes out as +0.29 (asymmetry 0.00) at Yb. That isn't given as a value, since the f shell may be partly filled, and this calculation can't be relied on for which of its orbitals are filled.", "By Löwdin's projections, Sb's p orbital along the axis of Vzz holds 1.40 electrons, and the two across it 1.41 each on average. These counts move charge from anions to cations, so they compare only between sites with like neighbours, and to about 0.03 electron. In our tests an imbalance of under 0.2 electron followed the gradient poorly.", "At Mn, a coarser mesh of k-points may change the gradient by up to a quarter, or by 0.04 × 10²¹ V/m² where it is small.", "The remaining notes are on the crystal's structure and ground state.", "r²SCAN puts ytterbium's filled 4f states too high, which often closes a gap. In that functional the crystal's electrons nearly fill whole bands, so the real one may well be a semiconductor.", "Spin–orbit coupling takes the ground state's density of states at the Fermi level from 0.15 to 1.45 per eV per atom. So large a change may come from a sharp peak, and is then unreliable."]}, "run_times": {"this_property": ["r²SCAN+rVV10 single point with electric field gradients, 2 runs (5 atoms, spin-polarised): 52 s (1,764 k-points) and 1.9 min (3,600 k-points) on 16 vCPUs (AMD EPYC).", "r²SCAN+rVV10 single point (5 atoms, 847 k-points, spin-polarised): 30 s on 16 vCPUs (AMD EPYC).", "Together these used 52 vCPU-minutes."]}}